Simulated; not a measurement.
{"formula": "Ba6Pd2Pt", "space_group": "Pnnm", "property": "electric field gradients and quadrupole couplings", "method": {"name": "r²SCAN", "program": "our DFT code", "known_error": "These runs use's own PAW data, which differ from the ground state's."}, "notes": ["The gradients are for atoms at rest. Vzz is the tensor's principal value of largest size. A coupling is the size of eQVzz/h, for the isotope's tabulated quadrupole moment Q (Stone, IAEA, INDC(NDS)-0833, 2021). A site's number counts its element's sites in the structure's order.", "Spin–orbit coupling is left out, which can move the gradients at and beside Pt. In our tests it moved some heavy elements' by next to nothing, and Bi's in Bi₂Se₃ by over half.", "We haven't compared a gradient at Pt with measurement, so the known error doesn't cover it."], "caution": "Some of these results are doubtful; see the notes after them.", "values": {"sites": {"Ba1": {"Vzz_1e21_V_per_m2": -1.6, "asymmetry": 0.21, "isotope": "137Ba", "quadrupole_coupling_size_MHz": 9.13, "highest_NQR_line_MHz": 4.6}, "Ba2": {"Vzz_1e21_V_per_m2": 6.11, "asymmetry": 0.89, "isotope": "137Ba", "quadrupole_coupling_size_MHz": 34.9, "highest_NQR_line_MHz": 19.6}, "Pd": {"Vzz_1e21_V_per_m2": -0.7, "asymmetry": 0.36, "isotope": "105Pd", "quadrupole_coupling_size_MHz": 11.1, "highest_NQR_line_MHz": 3.26}, "Pt": {"Vzz_1e21_V_per_m2": 7.04, "asymmetry": 0.54, "Vzz_axis": "at 28° to its shortest bond (to Ba)"}}}, "structure": {"cell": {"a": 7.557, "b": 7.941, "c": 13.466}, "sites": [["Ba", "4g", 0.2181, 0.1702, 0], ["Ba", "8h", 0.2399, 0.6676, 0.1649], ["Pd", "4e", 0, 0, 0.1767], ["Pt", "2c", 0, 0.5, 0]], "relaxed_in": "r²SCAN", "starting_structure": "a calculated one from the Alexandria database"}, "ground_state": {"method": "r²SCAN", "program": "our DFT code", "energy_above_hull_meV_per_atom": 5, "magnetic_order": "none"}, "notes_on_the_results": {"notes": ["By Löwdin's projections in our DFT code, Pt's d orbitals hold 9.20 electrons, and dxy + dx²−y² − (dxz + dyz)/2 − dz² is 0.00, with z along the axis of Vzz. These counts move charge from anions to cations, so they compare only between sites with like neighbours, and to about 0.03 electron. A positive imbalance makes Vzz more positive, but uneven p orbitals, which aren't counted, often outweigh it.", "The gradient at Pd and Pt is what is left of large parts that cancel. In our repeats of gradients over 0.3 × 10²¹ V/m² that passed our other checks, our DFT code's and VASP's sizes differed by over a quarter at 3 of 36 sites of Pd.", "At Ba1, Ba2 and Pd, a coarser mesh of k-points may change the gradient by up to a quarter, or by 0.04 × 10²¹ V/m² where it is small.", "Where the asymmetry is near 1, Vzz's sign and axis say little."]}, "run_times": {"this_property": ["Our DFT code, r²SCAN single point with electric field gradients (18 atoms, 252 k-points): 6.4 min on 4 vCPUs (Intel Xeon).", "Our DFT code, r²SCAN single point with electric field gradients on a coarser k-mesh as a check (18 atoms, 120 k-points): 86 s on 4 vCPUs (Intel Xeon).", "Our DFT code, r²SCAN single point (18 atoms, 120 k-points): 32 s on 16 vCPUs (AMD EPYC).", "Together these used 40 vCPU-minutes."]}}